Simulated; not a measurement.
{"formula": "Rh4Sb", "space_group": "I4/m", "property": "Mössbauer parameters", "of": {"nucleus": "121Sb"}, "method": {"name": "r²SCAN", "program": "dft", "known_error": "In our tests its isomer shifts missed 16 measured ones by 0.5 mm/s on average, and its quadrupole couplings missed 83 measured ones of various elements, three of them Sb's, by 10% in the median."}, "notes": ["The parameters are for atoms at rest. Velocities are for the γ ray of 37.13 keV. The coupling is eQVzz, for the ground level's tabulated quadrupole moment Q of −543 mb (Stone, IAEA, INDC(NDS)-0833, 2021).", "The isomer shift is against InSb, from the density at the nucleus by a straight line that is fitted to the measured shifts of 16 sites. In our tests that line put InSb itself at +0.47 mm/s, and not at zero. How well it ranks similar crystals hasn't been tested.", "Spin–orbit coupling is left out, which can move the gradients at and beside Sb. In our tests it moved some heavy elements' by next to nothing, and Bi's in Bi₂Se₃ by over half."], "structure": {"cell": {"a": 6.108, "c": 3.978}, "sites": [["Rh", "8h", 0.1938, 0.3955, 0], ["Sb", "2a", 0, 0, 0]], "relaxed_in": "r²SCAN", "starting_structure": "a calculated one from the Alexandria database"}, "values": {"sites": {"Sb": {"isomer_shift_mm_per_s": 3.32, "quadrupole_coupling_mm_per_s": -2.21, "Vzz_1e21_V_per_m2": 5.03, "asymmetry": 0, "Vzz_axis": "along c"}}}, "ground_state": {"method": "r²SCAN", "program": "dft", "energy_above_hull_meV_per_atom": 60, "magnetic_order": "none"}, "notes_on_the_results": {"notes": ["By Löwdin's projections, Sb's valence shell holds 1.45 s and 3.26 p electrons, of which the p orbital along the axis of Vzz holds 1.07 electrons, and the two across it 1.09 each on average. These counts move charge from anions to cations, so they compare only between sites with like neighbours, and to about 0.03 electron. In our tests an imbalance of under 0.2 electron followed the gradient poorly. In a few test crystals an s electron was worth about −19 mm/s of shift, and a p electron +1."]}, "run_times": {"this_property": ["r²SCAN single point with electric field gradients (5 atoms, 5,324 k-points): 12 s on 16 vCPUs (AMD EPYC).", "r²SCAN single point with electric field gradients (5 atoms, 2,592 k-points): 19 s on 4 vCPUs (AMD EPYC).", "r²SCAN single point (5 atoms, 1,215 k-points): 14 s on 4 vCPUs (AMD EPYC).", "Together these used 5.4 vCPU-minutes."]}}